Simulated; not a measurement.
{"formula": "Li2Pb(OH)6", "space_group": "P2_1/c", "property": "spin–orbit splittings at the band edges", "method": {"name": "r²SCAN with spin–orbit coupling", "program": "dft", "known_error": "In our tests on 11 semiconductors with no atom heavier than tellurium, r²SCAN's split-off energies were typically 5% under the measured ones (in Carrier and Wei, arXiv:cond-mat/0403409), while its gaps are usually too narrow, and its spin splittings have had only one test against measurement (Sakano et al., arXiv:1205.3005)."}, "notes": ["The bands, and so the gap, were made self-consistent with spin–orbit coupling, with no atom moved.", "The crystal has an inversion, which with time reversal keeps every level twofold, so no band's spins are split.", "Coordinates of k are in the reciprocal axes of the conventional cell.", "The remaining notes are on the crystal's structure and ground state.", "The gap in r²SCAN is typically 20 to 30% too narrow, by our tests."], "structure": {"cell": {"a": 5.28, "b": 5.538, "c": 10.055, "beta": 114.27}, "sites": [["Li", "4e", 0.4425, 0.255, 0.3455], ["Pb", "2a", 0, 0, 0], ["O", "4e", 0.0924, 0.2468, 0.3621], ["O", "4e", 0.2522, 0.7257, 0.9523], ["O", "4e", 0.4047, 0.0831, 0.1721], ["H", "4e", 0.0568, 0.7509, 0.7355], ["H", "4e", 0.1676, 0.5647, 0.9297], ["H", "4e", 0.4948, 0.6758, 0.3741]], "relaxed_in": "r²SCAN", "starting_structure": "a guess, made by putting other elements into another crystal's structure, and relaxing or resizing it with learned potentials"}, "values": {"r²SCAN_gap_without_the_coupling_eV": 3.15, "r²SCAN_gap_with_the_coupling_eV": 3.16, "valence_top_at": "zone-boundary point k = (0, 0.5, 0.5)", "conduction_bottom_at": "Γ", "valence_spin_splitting_meV": 0, "valence_spin_splitting_coefficient_α_eV_Å": 0, "conduction_spin_splitting_meV": 0, "conduction_spin_splitting_coefficient_α_eV_Å": 0}, "ground_state": {"method": "r²SCAN", "program": "dft", "energy_above_hull_meV_per_atom": 0, "magnetic_order": "none"}, "notes_on_the_results": {"notes": ["Without the coupling, neither edge is a threefold level that lies clear of the other bands, so no split-off energy is given."]}, "run_times": {"this_property": ["r²SCAN+SOC single point with band energies (30 atoms, 36 k-points, with a search for the band edges over many further k-points): 10 s on 16 vCPUs (Intel Xeon)."]}}